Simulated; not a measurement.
{"formula": "GdPtP", "space_group": "P-6m2", "property": "orbital make-up of the electronic states", "method": {"name": "r²SCAN, with Löwdin's projections of the states", "program": "our DFT code", "known_error": "In our tests on 61 crystals, our DFT code and VASP agreed within 0.05 eV on a centre and 1 point on a share nine times in ten, but another choice of orbitals often changes a share by 10 to 60% of itself, and typically moves a centre by 0.1 eV, or by 0.3 for an early metal's d and 0.7 for a metal's p."}, "notes": ["Our DFT code projects the states on free atoms' orbitals, made orthogonal by Löwdin's method, and our own script averages over energy, so counts and shares are approximate.", "A shell's centre is the mean energy of the middle 80% of its filled states, over all its element's atoms, and its marks are the means around their 10% and 90% points. Its count includes its share of the bonds, so a formally empty shell has one too.", "r²SCAN puts Gd's filled 4f states about 3 eV too high, and its empty ones too low.", "Energies are from the Fermi level, and states are counted down to −12 eV, or −17 for Gd 5d and P 3p. A shell may have gaps between its marks, so its centre is a mean and needn't be a level. Weight in a distant band can pull a mark far out, and the centre too.", "Densities of states are of both spins, and are converged to about 5%, except beside narrow peaks and in dips. Those at the Fermi level are averaged over about 0.1 eV, so beside a steep edge they take in its tail.", "The rest of the states lies in shells that aren't named, such as most elements' outer s, or in no orbital, as between the atoms. Most metals' empty p shells aren't projected on, so their neighbours' counts and shares take in part of that weight.", "The d shell of Gd is wide enough to take in part of the neighbours' states, so its weight in the filled states and at the Fermi level can be too high.", "These states are calculated without spin–orbit coupling, which would split Gd 4f and Pt 5d.", "The remaining notes are on the crystal's structure and ground state.", "r²SCAN can choose the wrong magnetic order in a metal."], "values": {"filled_shells": {"Gd 5d": {"electrons_per_atom": 2.1, "centre_eV": -3.21, "lower_mark_eV": null, "upper_mark_eV": -0.5}, "Gd 4f": {"electrons_per_atom": 7.1, "centre_eV": -5.41, "lower_mark_eV": -5.5, "upper_mark_eV": -5.2}, "Pt 5d": {"electrons_per_atom": 8.9, "centre_eV": -3.98, "lower_mark_eV": -6.0, "upper_mark_eV": -1.8}, "P 3p": {"electrons_per_atom": 3.8, "centre_eV": -4.04, "lower_mark_eV": -6.6, "upper_mark_eV": -1.0}}, "states_at_the_fermi_level_per_eV_per_atom": 0.28, "mean_states_per_eV_per_atom_in_ranges_from_the_fermi_level": {"−1.5 to 0 eV": 0.53, "−0.3 to 0 eV": 0.3, "0 to 0.3 eV": 0.31, "0 to 1.5 eV": 0.44}, "shares_at_the_fermi_level_percent": {"Gd 5d": 48, "P 3p": 19, "Pt 5d": 17, "Gd 4f": 3, "the rest": 14}, "states_at_the_fermi_level_per_eV_per_atom_of_its_element": {"Gd 5d": 0.4, "Gd 4f": 0.024, "Pt 5d": 0.14, "P 3p": 0.16}}, "structure": {"cell": {"a": 4.125, "c": 3.955}, "sites": [["Gd", "1a", 0, 0, 0], ["Pt", "1d", "1/3", "2/3", 0.5], ["P", "1f", "2/3", "1/3", 0.5]], "relaxed_in": "r²SCAN", "starting_structure": "a calculated one from the Materials Project"}, "ground_state": {"method": "r²SCAN", "program": "our DFT code", "energy_above_hull_meV_per_atom": 0, "magnetic_order": "ferromagnetic"}, "notes_on_the_results": {"notes": ["Part of Gd 5d lies far down, among the s bands, which pull its lower mark down to −8.8 eV, so that isn't given as a value.", "Within 1.5 eV of the Fermi level the density of states, per eV and atom and averaged over about 0.1 eV, is highest (0.94) at −1.40 eV. It stays above half of that from −2.98 to −0.58 eV. Within 1.5 eV of the Fermi level it is lowest (0.28) at the Fermi level."]}, "run_times": {"this_property": ["Our DFT code, r²SCAN single point with density of states (3 atoms, 900 k-points, 5,508-point k-mesh for the density of states, spin-polarised): 66 s on 4 vCPUs (AMD EPYC)."]}}